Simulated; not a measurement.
{"formula": "Li2SrThCl8", "space_group": "P2/m", "property": "spin–orbit splittings at the band edges", "method": {"name": "r²SCAN with spin–orbit coupling", "program": "dft", "known_error": "In our tests on 11 semiconductors with no atom heavier than tellurium, r²SCAN's split-off energies were typically 5% under the measured ones (in Carrier and Wei, arXiv:cond-mat/0403409), while its gaps are usually too narrow, and its spin splittings have had only one test against measurement (Sakano et al., arXiv:1205.3005)."}, "notes": ["The bands, and so the gap, were made self-consistent with spin–orbit coupling, with no atom moved.", "The crystal has an inversion, which with time reversal keeps every level twofold, so no band's spins are split.", "Coordinates of k are in the reciprocal axes of the conventional cell.", "The remaining notes are on the crystal's structure and ground state.", "The gap of a halide in r²SCAN+rVV10 is typically 25 to 35% too narrow, by our tests."], "structure": {"cell": {"a": 6.094, "b": 8.695, "c": 6.123, "beta": 93.33}, "sites": [["Li", "2i", 0, 0.195, 0], ["Sr", "1g", 0.5, 0, 0.5], ["Th", "1h", 0.5, 0.5, 0.5], ["Cl", "2m", 0.2153, 0, 0.8432], ["Cl", "2n", 0.2337, 0.5, 0.8249], ["Cl", "4o", 0.2553, 0.2653, 0.319]], "relaxed_in": "r²SCAN+rVV10", "starting_structure": "a calculated one from the Alexandria database"}, "values": {"r²SCAN_gap_without_the_coupling_eV": 4.56, "r²SCAN_gap_with_the_coupling_eV": 4.46, "valence_top_at": "Γ", "conduction_bottom_at": "zone-boundary point k = (0.5, 0.5, −0.5)", "valence_spin_splitting_meV": 0, "valence_spin_splitting_coefficient_α_eV_Å": 0, "conduction_spin_splitting_meV": 0, "conduction_spin_splitting_coefficient_α_eV_Å": 0}, "ground_state": {"method": "r²SCAN+rVV10", "program": "dft", "energy_above_hull_meV_per_atom": 95, "magnetic_order": "none"}, "notes_on_the_results": {"notes": ["Without the coupling, neither edge is a threefold level that lies clear of the other bands, so no split-off energy is given."]}, "run_times": {"this_property": ["r²SCAN single point, 2 runs (12 atoms): 12 s (36 k-points) and 24 s (108 k-points) on 4 vCPUs (Intel Xeon).", "r²SCAN single point with band energies, 2 runs (12 atoms, 36 k-points): 12 s (bands at 56 k-points) and 15 s (bands at 89 k-points) on 16 vCPUs (Intel Xeon).", "r²SCAN single point with band energies (12 atoms, 36 k-points, bands at 15 k-points): 16 s on 4 vCPUs (Intel Xeon).", "r²SCAN+SOC single point with band energies (12 atoms, 36 k-points, with a search for the band edges over many further k-points): 10 s on 16 vCPUs (Intel Xeon).", "Together these used 13 vCPU-minutes."]}}